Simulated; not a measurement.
{"subject": "Diffusion of one Ir adatom on Cu(100) under 1.5% of biaxial compression", "series": ["Adatoms on Cu(100) under 1.5% of biaxial compression, in which the adatom changes", "Ir adatoms on Cu(100), under strain, in which the biaxial strain changes"], "substrate": "The cell has Cu₈₀ and one adatom, in 9.92 × 9.92 Å at 90°, and is 22.6 Å high. It was cut from the fcc crystal (a = 3.561 Å in r²SCAN+rVV10), with close-packed rows along x, and its lowest 32 atoms are held. The clean slab was relaxed in each semilocal method, also from one random shake, which found nothing lower by over 0.02 eV. No other reconstruction was tried, whatever the real face does.", "method": {"r²SCAN+rVV10": "Plane-wave PAW in the DFT code, with a cutoff of 570 eV (the middle of a smooth one), 3 × 3 k-points centred on Γ, Gaussian smearing of 0.15 eV extrapolated to zero, and a dipole correction. Spin is collinear, with a free moment. Each site and saddle is converged to 0.03 eV/Å on DFT's own forces, and each saddle's DFT curvature along its path is negative or nearly zero, unless a doubt says otherwise. Forces had an SCF tolerance of 1e-6 eV an atom, which is looser than the default. Each energy had the default, and the program's search for lower electronic states.", "PBEsol": "Converged in the same way at its own lattice constant (+0.1%), with a cutoff of 420 eV. Its points began at r²SCAN+rVV10's, and it had no search of its own for other sites or paths.", "RPBE": "Converged in the same way at its own lattice constant (+3.2%), with a cutoff of 420 eV. Its points began at r²SCAN+rVV10's, and it had no search of its own for other sites or paths.", "search": "The learned potential PET-MAD-S v1.6.0, corrected to this case's 12 r²SCAN+rVV10 points, proposed the structures. From 3 unlike places it found 1 site and traced 1 path between sites, and 2 exchanges with one surface atom, of which DFT followed the lowest if it came within about 0.6 eV of the hops. Every energy here is DFT's, but which sites a saddle joins, and the stability of each point in other directions, rest on that corrected potential.", "left_out": "The energies have no zero-point or thermal part, and no spin–orbit coupling. The cell is neutral, and the surface has no defects but those named."}, "known_errors": ["No measurement on a strained, capped, alloyed or partly covered metal was compared. Against 87 measured barriers on flat faces, mostly of metals, r²SCAN+rVV10's median error is 26% (0.08 eV), more often too high than too low, which misses our mark of 20%. Between cases that share an adatom or a substrate and differ by over 0.1 eV, it has the right order in 169 of 186 pairs, with a mean error of 47% of the mean difference. The measurements have errors too, and those of different laboratories sometimes differ severalfold. On the 67 that all three have, the median errors are 25% in r²SCAN+rVV10, 26% in PBEsol and 19% in RPBE.", "Against 26 measured adsorption energies of metal atoms, nearly all on metals, r²SCAN+rVV10's median error is 26% (0.53 eV; always guessing the measured median gives 15%), and it binds too strongly in 21. That misses our mark of 10%.", "A harder search from other starts, begun on another potential, was made for 24 random cases of this sort. It changed none of 31 barriers by over 0.03 eV, and 2 more had a value in only one of the searches. Rearranged structures are only met by chance, and it met one over 0.1 eV below the usual search's lowest in 1 of those cases. In one its lowest site was 1.6 eV (20%) higher.", "In 15 random cases on flat metals, two more layers with a finer k-mesh and more vacuum changed barriers by a mean of 0.01 eV (2% of their mean size) and at most 0.03 eV, and adsorption energies by a mean of 0.04 eV (1% or less of their mean size) and at most 0.14 eV. In 1 case the larger cell gave no barrier. In one more the two cells' lowest sites were unlike structures, 2.8 eV apart.", "In 11 random cases on flat metals, a wider cell changed barriers by a mean of 0.01 eV (3% of their mean size) and at most 0.07 eV, and adsorption energies by a mean of 0.04 eV (1% of their mean size) and at most 0.11 eV. In one more the two cells' lowest sites were unlike structures, 1.1 eV apart."], "meanings": "An adsorption energy is from the clean slab and the free atom, and is negative where the atom binds. A barrier for hopping is the highest saddle on the lowest route that was found from the adatom's lowest site to a copy of it, less that site's energy. A structure counts as rearranged, and not as a site, if an atom of the slab has left its place, or if the adatom lies over 2 Å below where it would touch the slab from above (by covalent radii). In an exchange the adatom takes a surface atom's place, and that atom becomes the adatom. Its barrier also counts from the lowest site.", "energies_eV": {"barrier for hopping, in the easiest direction": {"r²SCAN+rVV10": 1.069, "PBEsol": 1.139, "RPBE": 1.059}, "barrier for exchange with a surface atom": {"r²SCAN+rVV10": 0.883, "PBEsol": 0.866, "RPBE": 0.758}, "adsorption energy": {"r²SCAN+rVV10": -4.992, "PBEsol": -5.705, "RPBE": -4.278}, "energy after an exchange, from the adatom's lowest site": {"r²SCAN+rVV10": -1.195}}, "agreement_between_methods": ["The barrier for hopping spans 0.080 eV among these 3 methods, or 7% of their mean size.", "The adsorption energy spans 1.427 eV among these 3 methods, or 29% of their mean size.", "Of the easiest hop and exchange, exchange is lower in r²SCAN+rVV10, PBEsol and RPBE.", "They agree on the sign of each energy that more than one of them gives."], "rates_per_second": {"about": "At 25, 100, 250 and 400 °C, for crossing one copy of that saddle from the site that its barrier counts from, by transition-state theory with no tunnelling or recrossing. Every method takes r²SCAN+rVV10's prefactors, which treat the adatom alone, on a held slab, as a quantum harmonic oscillator. The prefactors haven't been checked against measurements, and an error of 0.1 eV in a barrier changes a rate 49-fold at 25 °C and 5.6-fold at 400 °C.", "hopping, in the easiest direction": {"prefactor": "3.0e12, 3.0e12, 3.0e12, 3.0e12 (from vibrations of 3.1, 3.1 and 4.2 THz at the site, and 3.1 and 4.3 THz across the saddle)", "r²SCAN+rVV10": "2.6e-6, 1.1e-2, 1.5e2, 3.0e4", "PBEsol": "1.7e-7, 1.3e-3, 3.2e1, 8.9e3", "RPBE": "3.8e-6, 1.5e-2, 1.9e2, 3.5e4", "fastest_over_slowest": "23, 12, 5.9, 4"}, "exchange with a surface atom": {"prefactor": "3.0e12, 3.0e12, 3.0e12, 3.0e12 (assumed to be that for hopping in the easiest direction, so these rates may be tenfold off or more)", "r²SCAN+rVV10": "3.6e-3, 3.6e0, 9.4e3, 7.4e5", "PBEsol": "7.0e-3, 6.1e0, 1.4e4, 9.9e5", "RPBE": "4.7e-1, 1.7e2, 1.5e5, 6.4e6", "fastest_over_slowest": "1.3e2, 49, 16, 8.6"}}, "routes_in_r²SCAN+rVV10": {"barrier for hopping, in the easiest direction": "Routes of this height span the whole plane. On the corrected potential one of them has 1 move, of 2.5 Å, and advances by (0.0, -2.5) Å.", "barrier for exchange with a surface atom": "On the corrected potential the Cu atom that is pushed out ends 3.5 Å from where the adatom was."}, "sites_and_saddles_in_r²SCAN+rVV10": {"lowest site": {"place": "a fourfold hollow", "nearest_neighbours_A": "2 Cu at 2.39, 2 Cu at 2.40", "height_over_the_clean_slab's_outermost_atom_A": 1.61, "most_displaced_atom_of_the_slab": "Cu, by 0.10 Å", "adatom's_Bader_charge_e": -0.5, "adatom's_Hirshfeld_moment_muB": 0.6, "cell's_moment_muB": 0.59, "change_in_the_work_function_eV": -0.02, "atoms_around_the_adatom_A": "Ir 0.00 0.00 0.00; Cu 1.30 -1.30 -1.54; Cu 1.29 1.30 -1.54; Cu -1.30 -1.30 -1.54; Cu -1.30 1.30 -1.54; Cu 0.00 0.00 -3.35; Cu 2.47 0.00 -3.37; Cu 0.00 -2.47 -3.37; Cu 0.00 2.47 -3.37; Cu -2.47 0.00 -3.37"}, "saddle of the hop": {"energy_over_the_lowest_site_eV": 1.069, "place": "a bridge", "nearest_neighbours_A": "2 Cu at 2.30", "height_over_the_clean_slab's_outermost_atom_A": 1.71, "most_displaced_atom_of_the_slab": "Cu, by 0.19 Å", "adatom's_Bader_charge_e": -0.4, "adatom's_Hirshfeld_moment_muB": 1.24, "cell's_moment_muB": 1.09, "change_in_the_work_function_eV": -0.03, "adatom's_rough_share_of_the_motion_along_the_path": 0.88, "atoms_around_the_adatom_A": "Ir 0.00 0.00 0.00; Cu 1.39 0.00 -1.83; Cu -1.39 0.00 -1.83; Cu -1.22 -2.42 -1.59; Cu 1.23 2.42 -1.59; Cu -1.22 2.42 -1.59; Cu 1.23 -2.42 -1.59; Cu 0.00 1.25 -3.51; Cu 0.00 -1.25 -3.51; Cu -3.76 0.00 -1.74; Cu 3.76 0.00 -1.74"}, "saddle of the exchange": {"energy_over_the_lowest_site_eV": 0.883, "nearest_neighbours_A": "2 Cu at 2.33, 1 Cu at 2.34, 1 Cu at 2.49, 1 Cu at 2.68", "height_over_the_clean_slab's_outermost_atom_A": 1.08, "most_displaced_atom_of_the_slab": "Cu, by 1.47 Å, with its neighbours 2 Cu at 2.26, 1 Ir at 2.34, 1 Cu at 2.47, 1 Cu at 2.67 Å", "adatom's_Bader_charge_e": -0.53, "adatom's_Hirshfeld_moment_muB": 0.0, "change_in_the_work_function_eV": 0.17, "adatom's_rough_share_of_the_motion_along_the_path": 0.4, "atoms_around_the_adatom_A": "Ir 0.00 0.00 0.00; Cu -1.03 1.79 -1.08; Cu 1.79 -1.03 -1.08; Cu -1.66 -1.66 -0.13; Cu 1.61 1.61 -1.01; Cu 0.29 0.29 -2.64; Cu 0.43 -2.14 -2.83; Cu -2.14 0.43 -2.83; Cu -0.72 -3.47 -1.11; Cu -3.47 -0.72 -1.11; Cu -2.03 -2.03 -2.75; Cu 1.71 -3.44 -1.10; Cu -3.44 1.71 -1.10; Cu 2.81 0.36 -2.86; Cu 0.36 2.81 -2.86"}, "end of the exchange": {"energy_over_the_lowest_site_eV": -1.195, "nearest_neighbours_A": "1 Cu at 2.42, 2 Cu at 2.49, 2 Cu at 2.54, 4 Cu at 2.55", "height_over_the_clean_slab's_outermost_atom_A": 0.05, "most_displaced_atom_of_the_slab": "Cu, by 2.46 Å, with its neighbours 1 Cu at 2.41, 1 Ir at 2.42, 2 Cu at 2.43 Å", "place": "in the place of the atom that it pushed out", "adatom's_Bader_charge_e": -0.63, "adatom's_Hirshfeld_moment_muB": 0.0, "change_in_the_work_function_eV": -0.09, "atoms_around_the_adatom_A": "Ir 0.00 0.00 0.00; Cu -1.27 -1.27 1.63; Cu 2.49 0.00 -0.03; Cu -0.01 2.49 -0.03; Cu 1.24 -1.25 -1.83; Cu -1.26 1.24 -1.83; Cu -1.26 -1.25 -1.83; Cu 0.00 -2.55 0.01; Cu -2.55 0.01 0.01; Cu 1.25 1.25 -1.84; Cu 2.47 2.48 -0.04; Cu 2.47 -2.48 -0.04; Cu -2.48 2.48 -0.04; Cu -2.51 -2.51 -0.01; Cu -0.01 0.00 -3.65"}}, "clean_surface": {"work_function_eV": {"r²SCAN+rVV10": 4.64, "PBEsol": 4.67, "RPBE": 4.32}, "top_layer's_d_band_centre_from_the_Fermi_level_eV": {"r²SCAN+rVV10": {"Cu": -2.54}}}, "free_atom": {"moment_muB": {"r²SCAN+rVV10": 3.0, "PBEsol": 3.0, "RPBE": 3.0}}, "run_times": ["r²SCAN+rVV10 relaxation of a bulk metal in the DFT code (1 atoms): 8 s on 8 vCPUs (AMD EPYC).", "r²SCAN+rVV10 relaxation of a clean slab (80 atoms): 369 s on 16 vCPUs (AMD EPYC).", "search for sites and paths on the learned potential PET-MAD-S v1.6.0 (81 atoms): 215 s on 8 vCPUs (AMD EPYC).", "r²SCAN+rVV10 single points that steer the search in the DFT code, 3 runs (81 atoms): 191 to 703 s each on 16 vCPUs (AMD EPYC, AMD EPYC 9755).", "search for sites and paths on the learned potential PET-MAD-S v1.6.0, corrected to the DFT points so far, 2 runs (81 atoms): 154 to 272 s each on 8 vCPUs (AMD EPYC, Intel Xeon).", "r²SCAN+rVV10 points that settle a minimum, and its search for lower states, in the DFT code, 2 runs (81 atoms): 723 to 1,620 s each on 16 vCPUs (AMD EPYC, AMD EPYC 9755).", "r²SCAN+rVV10 points that settle a saddle, and its search for lower states, in the DFT code, 2 runs (81 atoms): 1,866 to 4,226 s each on 16 vCPUs (AMD EPYC 9755, Intel Xeon).", "r²SCAN+rVV10 single point of a clean slab, with the search for lower states, in the DFT code (80 atoms): 633 s on 16 vCPUs (AMD EPYC).", "r²SCAN+rVV10 states of a free atom in the DFT code (1 atoms): 242 s on 8 vCPUs (AMD EPYC).", "r²SCAN+rVV10 single points for the adatom's vibrations in the DFT code, 2 runs (81 atoms): 2,309 to 2,527 s each on 16 vCPUs (AMD EPYC 9755, Intel Xeon).", "PBEsol relaxation of a bulk metal in the DFT code (1 atoms): 7 s on 8 vCPUs (AMD EPYC).", "PBEsol relaxation of a clean slab, 2 runs (80 atoms): 28 to 242 s each on 16 vCPUs (AMD EPYC).", "PBEsol single point of a clean slab, with the search for lower states, in the DFT code (80 atoms): 342 s on 16 vCPUs (AMD EPYC).", "PBEsol states of a free atom in the DFT code (1 atoms): 30 s on 8 vCPUs (AMD EPYC).", "PBEsol points that settle a minimum, and its search for lower states, in the DFT code (81 atoms): 680 s on 16 vCPUs (Intel Xeon 6975P-C).", "PBEsol points that settle a saddle, and its search for lower states, in the DFT code, 2 runs (81 atoms): 532 to 1,091 s each on 16 vCPUs (AMD EPYC, Intel Xeon).", "RPBE relaxation of a bulk metal in the DFT code (1 atoms): 6 s on 8 vCPUs (AMD EPYC).", "RPBE relaxation of a clean slab, 2 runs (80 atoms): 22 to 337 s each on 16 vCPUs (AMD EPYC).", "RPBE single point of a clean slab, with the search for lower states, in the DFT code (80 atoms): 310 s on 16 vCPUs (AMD EPYC).", "RPBE states of a free atom in the DFT code (1 atoms): 49 s on 8 vCPUs (AMD EPYC).", "RPBE points that settle a minimum, and its search for lower states, in the DFT code (81 atoms): 978 s on 16 vCPUs (Intel Xeon).", "RPBE points that settle a saddle, and its search for lower states, in the DFT code, 2 runs (81 atoms): 1,110 to 1,167 s each on 16 vCPUs (AMD EPYC 9755)."]}